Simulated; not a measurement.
{"formula": "Ta14NbRu", "space_group": "Cmmm", "property": "optical response and colour of a metal", "method": {"name": "r²SCAN", "program": "dft", "known_error": "In our tests on 21 metals, its reflectance near 633 nm missed the measured one by 4 percentage points in the median, but by 19 to 28 in copper, TiN and AuAl₂, and in an earlier test by 38 in VN."}, "notes": ["The spectrum is that of independent particles, without local fields or spin–orbit coupling. The free electrons' damping isn't calculated, but taken as 0.1 eV. The transitions between bands are smeared by 0.1 eV, and their lifetimes, which would smooth peaks and dips, are left out.", "A reflectance is a flat surface's at normal incidence, and the colour is that of its mirror reflection in daylight. They and ε are means over polarisations. The film is free-standing and has that mean ε, and the sunlight is AM1.5G. The sphere is far smaller than the wavelength, and a value for a range is a mean over photon energy.", "The lowest plasmon is taken as the first energy at which ε₁ rises through zero with an ε₂ under 2, or under 5 if that zero is sharp. The strongest peak of energy loss can lie far higher. Over 8 eV ε₁ often grazes zero, so the plasmon can be many eV wide, and another zero could have counted. Its energy hasn't been tested against measurement."], "structure": {"cell": {"a": 6.568, "b": 9.297, "c": 9.269}, "sites": [["Ta", "2a", 0, 0, 0], ["Ta", "2b", 0.5, 0, 0], ["Ta", "4e", 0.25, 0.25, 0], ["Ta", "4f", 0.25, 0.25, 0.5], ["Ta", "8n", 0, 0.2517, 0.2476], ["Ta", "8o", 0.247, 0, 0.2582], ["Nb", "2c", 0.5, 0, 0.5], ["Ru", "2d", 0, 0, 0.5]], "relaxed_in": "r²SCAN", "starting_structure": "a calculated one from the Alexandria database"}, "values": {"unscreened_plasma_energy_of_free_electrons_eV": 5.7, "least_unscreened_plasma_energy_over_polarisations_eV": 4.4, "polarisation_of_plasmon_and_onset": "along a", "lowest_plasmon_eV": 22.18, "interband_onset_eV": null, "reflectance_percent": {"450 nm": 50, "550 nm": 51, "633 nm": 54, "650 nm": 56}, "permittivity_at_633_nm": {"ε1": -3.0, "ε2": 16}, "interband_ε2": {"0.5 eV": 115, "0.75 eV": 42, "1 eV": 20, "1.25 eV": 15, "1.5 eV": 17, "2 eV": 15, "3 eV": 16, "5 eV": 14}, "plasmonic_quality_−ε1/ε2_at_633_nm": 0.19, "colour_CIELAB": {"L*": 77, "a*": 0, "b*": 2, "C*": 2}, "sunlight_absorbed_by_an_opaque_piece_percent": 34, "daylight_through_a_10_nm_film_percent": 26, "width_of_hyperbolic_range_eV": 0.0, "absorption_of_a_small_sphere_in_water_um2_per_um3": {"400 to 700 nm": 15, "700 to 1350 nm": 4.9}, "mean_interband_ε2_from_800_to_2500_nm": 33}, "ground_state": {"method": "r²SCAN", "program": "dft", "energy_above_hull_meV_per_atom": 18, "magnetic_order": "none"}, "notes_on_the_results": {"notes": ["The free electrons' plasma energy is 5.70 eV (7.1 along a, 5.3 along b and 4.4 along c). The plasmon is given for light polarised along a, where the crystal conducts best. That polarisation's ε₁ first rises through zero at 2.53 eV, but with an ε₂ of 16 that is too damped to count as a plasmon. The lowest zero that is sharp, or has little loss, is the plasmon at 22.18 eV.", "Up to 8 eV, the mean ε₂ of the transitions between bands has a local peak of 20 at 5.6 eV. For light polarised along a, the ε₂ of the transitions between bands is already over 1 at 0.3 eV, the lowest energy that is looked at, so no onset is given. A clear window, in which it stays under 1 just above the plasmon, is looked for only where the plasmon lies under 5 eV.", "At 633 nm, depending on the polarisation, it reflects 54% along a, 55% along b and 52% along c, a contrast of 3 points.", "The absorption of a small sphere of it in water has no strong, clear peak between 0.5 and 5 eV, but rises to 32 μm² per μm³ by 5 eV. The sphere's plasmon needs ε₁ near −3.5 and a small ε₂.", "From 2.08 eV to 2.53 eV, ε₁ is negative for one polarisation and positive for another. But to count as hyperbolic it has to be larger in size than ε₂ in both, and no such range is 0.05 eV wide. Within that stretch it comes nearest at 2.17 eV, where ε is −0.56 + 17i along a, −0.47 + 17i along b and 0.53 + 17i along c."]}, "run_times": {"this_property": ["r²SCAN single point with independent-particle optics (16 atoms, 240 k-points, 120-point k-mesh for the optics, 273 bands, k·p interpolation between the k-points): 2.1 min on 16 vCPUs (AMD EPYC)."]}}